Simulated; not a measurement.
{"formula": "Cu2ZnSnSe4", "space_group": "I-42m", "property": "the gap and the moments in HISS, a hybrid with two range separations", "method": {"name": "a middle-range hybrid, starting from the crystal as relaxed in r²SCAN", "program": "dft", "run_in": "HISS", "in_general": "HISS has exact exchange only at middle range (Lucero et al., 2012). Spin–orbit coupling and zero-point motion are left out. Allowing for those, in our tests it usually beat HSE06 in main-group semiconductors above 1.5 eV (tetrahedral ones mostly within 0.3), copper and silver halides, and wide-gap ionic crystals, though there it stays too narrow. Narrower gaps were too wide, and transition-metal oxides' by up to 3 eV. The DFT code gives the levels and the moments, and our own scripts find the band edges among them.", "caveats": ["The authors of HISS fitted its three parameters partly to the band gaps of a small set of solids, and this crystal may have been among them."]}, "notes": ["The DFT code calculated the crystal as relaxed in r²SCAN, with no atom moved, in HISS, which has exact exchange only at middle range, on PBE: at most 36%, where two electrons are 0.8 Å apart, and none where they meet or are far apart."], "structure": {"cell": {"a": 5.689, "c": 11.422}, "sites": [["Cu", "4d", 0, 0.5, 0.25], ["Zn", "2a", 0, 0, 0], ["Sn", "2b", 0, 0, 0.5], ["Se", "8i", 0.2411, 0.2411, 0.1342]], "relaxed_in": "r²SCAN", "starting_structure": "a calculated one from the Materials Project"}, "values": {"band_gap_by_HISS_in_eV": 1.01, "excess_of_the_least_direct_gap_over_the_band_gap_by_HISS_in_eV": 0}, "notes_on_the_results": {"notes": ["Band gap (HISS): 1.01 eV, direct, at Γ.", "Band gap (r²SCAN): none, or under 0.05 eV, as the valence and conduction bands touch or nearly do. The density of states at the Fermi level, averaged over about 0.1 eV, is under 0.02 per eV per atom."], "on_the_method": {"caveats": ["This is the stannite ordering. Neutron studies find the kesterite ordering, with Cu and Zn partly mixed."]}}, "run_times": {"this_calculation": ["HISS single point with band energies, 2 runs (8 atoms, 75 k-points, bands at 3 k-points): 69 to 72 s each on 16 vCPUs (AMD EPYC)."]}}